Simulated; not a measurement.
{"formula": "YNi2B2C", "space_group": "I4/mmm", "property": "relaxed structure and ground state", "method": {"name": "revPBE", "program": "dft", "in_general": "The crystal is relaxed with density functional theory in a plane-wave PAW code, using revPBE, a GGA functional, with spin. DFT starts from a learned potential's guess (PET-MAD or PET-OMat) where that lies near the starting structure, and from the starting structure too where the guess goes far. A few collinear magnetic orders are tried wherever a moment survives, and the relaxation keeps the starting symmetry unless such an order lowers it. All this is at 0 K, for perfectly ordered crystals, without zero-point energy, spin–orbit coupling, a Hubbard U or long-range dispersion forces."}, "structure": {"cell": {"a": 3.559, "c": 10.493}, "sites": [["Y", "2a", 0, 0, 0], ["Ni", "4d", 0, 0.5, 0.25], ["B", "4e", 0, 0, 0.357], ["C", "2b", 0, 0, 0.5]], "relaxed_in": "revPBE", "starting_structure": "a calculated one from the Materials Project", "before_relaxation": {"space_group": "I4/mmm", "cell": {"a": 3.549, "c": 10.373}, "sites": [["Y", "2a", 0, 0, 0], ["Ni", "4d", 0, 0.5, 0.25], ["B", "4e", 0, 0, 0.3561], ["C", "2b", 0, 0, 0.5]]}}, "values": {"volume_Å3_per_atom": 11.08, "density_g_per_cm3": 5.99, "formation_energy_eV_per_atom": -0.501, "band_gap_eV": 0.0, "magnetic_order": "none"}, "notes_on_the_results": {"notes": ["Relaxed YNi₂B₂C: space group I4/mmm, 6 atoms in the primitive cell, 11.08 Å³ per atom, 5.99 g/cm³", "Neighbours: Y has 4 C at 2.52 Å, 8 B at 2.93 Å, 8 Ni at 3.17 Å and 4 Y at 3.56 Å. Ni has 4 B at 2.10 Å, 4 Ni at 2.52 Å and 4 Y at 3.17 Å [NiB₄ tetrahedron, angles 107 to 116°]. B has 1 C at 1.50 Å and 4 Ni at 2.10 Å. C has 2 B at 1.50 Å (180° apart) and 4 Y at 2.52 Å.", "Formation energy: −0.501 eV per atom, from hcp Y (space group P6_3/mmc), ferromagnetic fcc Ni (space group Fm-3m), α-rhombohedral B (space group R-3m) and graphite (space group P6_3/mmc).", "Magnetism: no moments. No lower state came from starting with parallel or opposed spins.", "Band gap (revPBE): none, so it is a metal. The density of states at the Fermi level, averaged over about 0.1 eV, is 0.59 per eV per atom."]}, "run_times": {"this_calculation": ["revPBE single point, 11 runs: from 2 s (6 atoms, 512 k-points, light settings) to 11 s (12 atoms, 256 k-points, spin-polarised, light settings) on 4 vCPUs, summing to 74 s.", "revPBE relaxation (6 atoms, 576 k-points, 7 steps): 11 s on 4 vCPUs (AMD EPYC).", "revPBE single point with band energies (6 atoms, 800 k-points, bands at 284 k-points): 6 s on 4 vCPUs (AMD EPYC).", "Together these used 6.1 vCPU-minutes."]}}